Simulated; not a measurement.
{"formula": "V6W5Ru", "space_group": "Immm", "property": "plasma frequency and Fermi velocity", "method": {"name": "r²SCAN", "program": "The DFT code and BoltzTraP2 26.3.1", "known_error": "In our tests on 28 metals, its plasma frequencies missed the measured ones by 13% in the median and were mostly too high, most of all in the magnets Fe and FeSn, at 1.7 and 2.6 times the measured."}, "notes": ["BoltzTraP2 interpolated the bands from 1331 irreducible k-points. The sums over the Fermi surface are at 300 K, without spin–orbit coupling. The plasma frequency is Drude's, unscreened. All electrons are taken to have one mean free path λ, which isn't calculated. Correlations that make electrons heavier are left out."], "values": {"plasma_frequency_eV": 6.32, "rms_fermi_velocity_1e5_m_per_s": 6.66, "resistivity_times_mean_free_path_1e-16_ohm_m2": 8.61, "lowest_plasma_frequency_eV": 6.07, "highest_plasma_frequency_eV": 6.63, "resistivity_times_mean_free_path_along_best_axis_1e-16_ohm_m2": 7.93, "resistivity_times_mean_free_path_along_worst_axis_1e-16_ohm_m2": 9.51}, "structure": {"cell": {"a": 4.319, "b": 6.107, "c": 12.944}, "sites": [["V", "4g", 0, 0.2511, 0], ["V", "8l", 0, 0.2493, 0.3342], ["W", "2b", 0, 0.5, 0.5], ["W", "4i", 0, 0, 0.1663], ["W", "4j", 0.5, 0, 0.3336], ["Ru", "2c", 0.5, 0.5, 0]], "relaxed_in": "r²SCAN", "starting_structure": "a calculated one from the Alexandria database"}, "ground_state": {"method": "r²SCAN", "program": "dft", "energy_above_hull_meV_per_atom": 18, "magnetic_order": "none"}, "notes_on_the_results": {"notes": ["The plasma frequency is 6.63 eV along b, 6.24 along c and 6.07 along a, with a root mean square of 6.32. On their own k-mesh, these sums have 0.49 states per eV and atom at the Fermi level.", "The resistivity times λ is 7.93 × 10⁻¹⁶ Ω m² along b, 8.54 along c and 9.51 along a, with a harmonic mean of 8.61."]}, "run_times": {"this_property": ["r²SCAN single point with band energies, 8 runs (12 atoms, 243 k-points): from 9 s (bands at 93 k-points) to 24 s (bands at 320 k-points) on 16 vCPUs (AMD EPYC), summing to 2.5 min.", "BoltzTraP2, band interpolation and Boltzmann transport, 4 runs (12 atoms): from 9 s (10 bands, 93 irreducible k-points) to 24 s (12 bands, 1,331 irreducible k-points) on 4 vCPUs (AMD EPYC), summing to 53 s.", "Together these used 44 vCPU-minutes."]}}